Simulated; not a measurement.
{"formula": "Ag2SiSe3", "space_group": "Cmc2_1", "property": "Pockels effect", "method": {"name": "r²SCAN perturbation theory for χ⁽²⁾, the Raman tensors and the Born charges, and r²SCAN+rVV10 finite displacements for the vibrations at Γ, in a clamped cell at 0 K and at low optical frequency", "program": "The DFT code, with our own scripts for combining those by Veithen, Gonze and Ghosez's formula", "known_error": "In our tests on three crystals whose gaps in r²SCAN are under 1.5 eV, CdSe's r was 0.9 times the measured one, GaAs's 1.4 times, and CuCl's had the wrong sign."}, "notes": ["r is in Voigt's notation, with x, y and z along a, b and c. Symmetry gives the entries that aren't listed, and all change sign in the inverted crystal.", "Each largest value is over all polarisations of the light and directions of the field. The field's sense, which isn't given, is the one that makes r positive, and its parts' signs follow that.", "A field E changes the refractive index n by −n³rE/2.", "The remaining notes are on the crystal's structure and ground state.", "r²SCAN+rVV10 puts Cu's and Ag's filled d levels too high, so such a compound's gap is typically 0.6 to 1.1 eV too narrow, and can close."], "structure": {"cell": {"a": 11.922, "b": 7.333, "c": 6.635}, "sites": [["Ag", "8b", 0.1435, 0.1347, 0], ["Si", "4a", 0, 0.3433, 0.4625], ["Se", "4a", 0, 0.3645, 0.8232], ["Se", "8b", 0.1601, 0.2025, 0.3851]], "relaxed_in": "r²SCAN+rVV10", "starting_structure": "a calculated one, made by putting other elements into a structure from the Materials Project or the Crystallography Open Database and relaxing it with the learned potential PET-OMat"}, "values": {"largest_r_pm_per_V": 4.23, "largest_n3r_pm_per_V": 89.6, "largest_n3r_over_the_permittivity_along_the_field_pm_per_V": 8.77, "of_the_largest_r": {"light_polarised": "at θ = 48° from z and φ = 0° from x", "field": "at θ = 84° from z and φ = 0° from x", "electrons_part_pm_per_V": 2.05, "ions_part_pm_per_V": 2.18, "clamped_permittivity_along_the_field": 10.2, "vibrations_that_give_most": [{"frequency_cm-1": 77, "part_pm_per_V": 1.44, "kinetic_energy": "58% on Ag and 38% on Se"}]}, "of_the_largest_n3r": {"light_polarised": "at θ = 40° from z and φ = 0° from x", "field": "at θ = 85° from z and φ = 180° from x", "refractive_index": 2.777, "r_pm_per_V": 4.18, "electrons_part_pm_per_V": 1.99, "ions_part_pm_per_V": 2.2, "vibrations_that_give_most": [{"frequency_cm-1": 77, "part_pm_per_V": 1.43, "kinetic_energy": "58% on Ag and 38% on Se"}]}, "r_pm_per_V": {"r51": 4.22, "r13": 3.55, "r33": -3.22, "r23": 2.81, "r42": 2.07}, "electrons_parts_pm_per_V": {"r51": 2.02, "r13": 2.28, "r33": -1.72, "r23": 1.83, "r42": 1.68}, "ions_parts_pm_per_V": {"r51": 2.2, "r13": 1.27, "r33": -1.5, "r23": 0.98, "r42": 0.39}, "refractive_indices_for_light_polarised": {"along a": 2.683, "along b": 2.733, "along c": 2.851}}, "ground_state": {"method": "r²SCAN+rVV10", "program": "dft", "energy_above_hull_meV_per_atom": 40, "magnetic_order": "none"}, "notes_on_the_results": {"notes": ["The electrons' response keeps r²SCAN's own gap, which is about 0.9 eV on its k-mesh, though a mesh can miss the band edges. The cell is clamped, as above its acoustic resonances, so the part that a piezoelectric strain adds is left out.", "The ratio of n³r to the clamped permittivity along the field is largest for about the same light and field as r.", "The remaining notes are on the crystal's structure and ground state.", "Another structure of this formula, one built by analogy with a form of Ag₂SiS₃, in space group P2_1/c, lies 18 meV per atom below the crystal."]}, "run_times": {"this_property": ["r²SCAN DFPT Raman tensors and χ⁽²⁾ with their ground state (12 atoms, 4×4×4 k-mesh, 8×8×8 k-mesh for the density and further k-points of its own for the field's response): 20 min on 16 vCPUs (Intel Xeon).", "r²SCAN+rVV10 finite-difference Γ-point phonons with their ground state (12 atoms, 96 k-points): 2.5 min on 16 vCPUs (AMD EPYC).", "r²SCAN DFPT permittivity and Born charges with their ground state (12 atoms, 96 k-points, 600-point k-mesh for the density and further k-points of its own for the field's response): 4.4 min on 16 vCPUs (AMD EPYC).", "Together these used 7.2 vCPU-hours."]}}